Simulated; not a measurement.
{"material": "A free film of rutile (P4₂/mnm) GeO2 with (110) faces, 4 layers of cations thick, in a 2×1 cell, at its crystal's own lattice, with 4 × (HF taken up) on each face of the cell", "series": ["A free film of a compound in the phase rutile (P4₂/mnm) with (110) faces, 4 layers of cations thick, in a 2×1 cell, at its crystal's own lattice, with 4 × (HF taken up) on each face of the cell. What changes is the compound.", "A free film of rutile (P4₂/mnm) GeO2 with (110) faces, 4 layers of cations thick, in a 2×1 cell, at its crystal's own lattice, with both faces ended alike. What changes is the ending.", "A free film of rutile (P4₂/mnm) GeO2 with (110) faces, 4 layers of cations thick, in a 2×1 cell, at its crystal's own lattice, with n × (HF taken up) on each face of the cell. What changes is the number n."], "method": "Plane-wave PAW DFT in VASP 6.6.1, with static nuclei and a 600 eV cutoff, on a neutral periodic film of Ge16O32F8H8 with 14 Å of vacuum and a dipole correction. It was cut from the crystal's r²SCAN+rVV10 structure (indexed on a cell of 4.404, 4.404 and 2.875 Å at 90.0°, 90.0° and 90.0°), with a face of 5.749 × 6.228 Å at 90.0°. Energies are on a 3×3 k-mesh. Levels are on a 3×4 one with Γ, which can miss a band's edge, and so are HSE06's energies, as differences from r²SCAN+rVV10's. One-shot HSE06 is HSE06's energy and levels on r²SCAN+rVV10's orbitals, without self-consistency. There is no vibrational energy, substrate or electrode. The learned potential PET-MAD, with an electrostatic term of ours, relaxed 612 arrangements of a face on 1 cut of the crystal, with the inside held, and then 48 whole films. It also relaxed 3 starts made from the forms that like films take at another thickness or strain, in a smaller cell or in a like compound. With steps from PET-MAD, r²SCAN+rVV10 relaxed 6 structures, and this is the lowest that keeps the phase. The others ended +0.03, +0.03, +0.06, +0.06 and +0.07 eV from it. No larger cell was searched, and no other phase unless this film or a like one fell into it. Its cations were cut only as they can be in the face's smallest cell. Every atom was free, with no symmetry. The other functionals' values are single points on that structure and on its crystal's. By our own marks, a film keeps its phase if at most a twentieth of its middle layers' bonds break, as few are new, and as vectors they lie within 0.35 Å of the crystal's on average. A bond that moves by over 1.2 Å counts as broken.", "known_errors": ["We have no measured energy for this sort of ending.", "The crystals' ionisation energies in HSE06, one-shot or self-consistent, against 9 from photoemission on oxides and GaN: 7% off on average (our mark is 10%), and 3 are too large in size; the changes between them are 71% off (mark 50%), and 24 of 27 go the right way. This missed our marks.", "A search with twice the effort, from another seed, found a lower form, by over 0.02 J/m², in 3 of 34 films with an ending or moved ions that keep their phase. The largest gain was 0.09 J/m², or 8% of their mean surface energy.", "The records give the forms so found, but a film with no such start may have missed as much.", "With hydrogen on the faces, the levels depend on which of several nearly tied arrangements is lowest. In 33 of our first 94 watered films with several forms, those within 0.1 eV of each other differed by over 0.5 eV in the vacuum's step, and by up to 1.9 eV, or 30% of an ionisation energy.", "In PBEsol, Quantum ESPRESSO's energies for each area differ from VASP's by 1.1% on average, in 82 of our bare films.", "On average over the 15 of our bare GeO2 films that had both, one-shot HSE06 differs from self-consistent HSE06 by 0.5% in the energy for each area, +0.01 eV (+0.1%) in the ionisation energy and -0.02 eV (-0.6%) in the gap."], "doubts": ["Some of these results are doubtful; see the notes after them."], "thickness_at_the_crystal's_density_nm": 1.25, "r²SCAN+rVV10_phase": "Of the 60 bonds that its middle has as cut, it has broken 0, and it has made 0 new. As vectors they lie 0.02 Å from the crystal's. The coordination there is 6.0. So it keeps its phase.", "energies": {"about": "The film's energy over that of its crystal and the gases, for the area of its two faces, so it's their mean. The cell takes up 8 HF, as free molecules at 0 K.", "surface_energy_J_per_m2": {"r²SCAN+rVV10": -0.788, "r²SCAN": -0.836, "PBEsol": -0.851, "LDA": -1.228, "one-shot HSE06": -0.671}, "the_compound's_usual_phase": "rutile (P4₂/mnm)", "the_film's_energy_over_that_phase's_crystal_and_the_gases_meV_per_cation": {"r²SCAN+rVV10": -220.2, "r²SCAN": -233.5, "PBEsol": -237.7, "LDA": -343.0, "one-shot HSE06": -187.3}, "coverage": "11.17 × (HF taken up) per nm²", "energy_of_the_change_from_the_bare_film_eV": {"for": "each (HF taken up)", "r²SCAN+rVV10": -1.235, "r²SCAN": -1.114, "PBEsol": -1.034, "LDA": -1.399, "one-shot HSE06": -0.949, "methods_agree_on_the_sign": "yes"}}, "r²SCAN+rVV10_stress": {"about": "The film's stress beyond its crystal's, as the mean of its two faces. It's positive where a face would shrink, and x is along the cell's first axis.", "surface_stress_N_per_m": {"xx": -0.37, "yy": 0.32, "xy": 0.0}}, "levels_eV": {"the_top's_vacuum_over_the_bottom's": {"r²SCAN+rVV10": -0.01, "r²SCAN": -0.01, "PBEsol": -0.01, "LDA": -0.01}, "about_the_edges": "Against the vacuum beside each face. The film's own edges are its last filled and first empty levels, wherever in the film they lie. The crystal's edges are those of the bulk, placed by the mean potential at the middle layers' cations, so they leave out surface states and confinement.", "the_film's_own_edges": {"r²SCAN+rVV10": {"top": {"ionisation_energy": 8.62, "electron_affinity": 5.67}, "bottom": {"ionisation_energy": 8.64, "electron_affinity": 5.69}, "gap": 2.95}, "one-shot HSE06": {"top": {"ionisation_energy": 9.53, "electron_affinity": 5.35}, "bottom": {"ionisation_energy": 9.54, "electron_affinity": 5.37}, "gap": 4.17}}, "the_crystal's_edges": {"r²SCAN+rVV10": {"top": {"ionisation_energy": 8.48, "electron_affinity": 6.02}, "bottom": {"ionisation_energy": 8.49, "electron_affinity": 6.03}, "gap": 2.46}, "one-shot HSE06": {"top": {"ionisation_energy": 9.38, "electron_affinity": 5.7}, "bottom": {"ionisation_energy": 9.39, "electron_affinity": 5.71}, "gap": 3.68}}, "change_in_the_crystal's_ionisation_energy_from_the_bare_film_as_the_faces'_mean": {"r²SCAN+rVV10": -0.05, "one-shot HSE06": -0.05, "methods_agree_on_the_sign": "too close to tell"}}, "r²SCAN+rVV10_structure": {"about": "Coordinations are Hoppe's effective ones, with their weighted bond lengths. An anion's charge is Bader's, with its hydrogens'. A face's anions are those down to 1.2 Å under its outer layer of cations.", "space_group_within_0.05_A": "P2_1", "its_cut_leaves_two_like_faces": true, "the_crystal": {"coordination": 6.0, "bond_A": 1.887, "bader_charge_e": 2.6, "anions": ["8 O on 3 cations at 1.89 Å, -1.30 e"]}, "layers_of_cations_from_the_top": {"coordination": [6.0, 6.0, 6.0, 6.0], "bond_A": [1.88, 1.887, 1.887, 1.88], "bader_charge_e": [2.61, 2.59, 2.59, 2.61]}, "spacings_between_them_A": [3.116, 3.115, 3.116], "their_changes_from_the_crystal's_percent": [0.1, 0.0, 0.1], "each_face's_anions_and_any_foreign_ones_inside": {"top": ["2 F on 1 cation at 1.81 Å, -0.74 e", "2 FH on 0 cations, -0.01 e", "4 O on 3 cations at 1.89 Å, -1.29 e", "2 OH on 2 cations at 1.89 Å, -0.59 e"], "bottom": ["2 F on 1 cation at 1.81 Å, -0.74 e", "2 FH on 0 cations, -0.01 e", "4 O on 3 cations at 1.89 Å, -1.29 e", "2 OH on 2 cations at 1.89 Å, -0.59 e"]}, "cell_A": [[5.749, 0.0, 0.0], [0.0, 6.228, 0.0], [0.0, 0.0, 29.5]], "fractional_positions": {"F": "0.6680 0.7798 0.7632; 0.1680 0.7798 0.7632; 0.4991 0.4825 0.7207; 0.9991 0.4825 0.7207; 0.5029 0.9817 0.2798; 0.0029 0.9817 0.2798; 0.3388 0.2794 0.2368; 0.8389 0.2794 0.2368", "H": "0.6158 0.6456 0.7506; 0.1157 0.6456 0.7506; 0.5196 0.9259 0.7278; 0.0196 0.9259 0.7278; 0.4820 0.4257 0.2725; 0.9820 0.4257 0.2725; 0.3901 0.1452 0.2496; 0.8901 0.1452 0.2496", "O": "0.5018 0.0104 0.6995; 0.0018 0.0104 0.6995; 0.2508 0.6926 0.6603; 0.7508 0.6926 0.6603; 0.2516 0.3011 0.6568; 0.7516 0.3011 0.6568; 0.5007 0.9947 0.6173; 0.0007 0.9947 0.6173; 0.5009 0.5031 0.5944; 0.0009 0.5031 0.5944; 0.7507 0.1943 0.5532; 0.2507 0.1943 0.5532; 0.2507 0.8061 0.5526; 0.7507 0.8061 0.5526; 0.0008 0.5000 0.5123; 0.5008 0.5000 0.5123; 0.0007 0.9998 0.4881; 0.5007 0.9998 0.4881; 0.2507 0.3059 0.4478; 0.7507 0.3059 0.4478; 0.2507 0.6941 0.4472; 0.7507 0.6941 0.4472; 0.5005 0.0029 0.4060; 0.0005 0.0029 0.4060; 0.5007 0.4944 0.3831; 0.0007 0.4944 0.3831; 0.2500 0.8008 0.3436; 0.7500 0.8008 0.3436; 0.2507 0.1923 0.3400; 0.7507 0.1923 0.3400; 0.4996 0.5100 0.3009; 0.9996 0.5100 0.3009", "Ge": "0.5012 0.4945 0.6594; 0.0012 0.4945 0.6594; 0.2509 0.9973 0.6578; 0.7509 0.9973 0.6578; 0.7508 0.5004 0.5535; 0.2508 0.5004 0.5535; 0.0007 0.9998 0.5525; 0.5007 0.9998 0.5525; 0.0007 0.4995 0.4479; 0.5007 0.4995 0.4479; 0.2506 0.0001 0.4470; 0.7506 0.0001 0.4469; 0.2504 0.4971 0.3426; 0.7504 0.4971 0.3426; 0.0004 0.9942 0.3410; 0.5004 0.9942 0.3410"}}, "notes_on_the_results": {"doubts": ["Some of its molecules are on no cation, and can turn at little cost, so its levels and the vacuum's step are those of just one of many nearly tied arrangements."]}, "run_times": ["a crystal's r²SCAN+rVV10 relaxation in VASP, with steps from PET-MAD (6 atoms): 347 s on 16 vCPUs (AMD EPYC).", "a search of the faces with the learned potential PET-MAD, 5 runs (24 to 64 atoms): 70 to 710 s each on 16 vCPUs (AMD EPYC, Intel Xeon).", "a film's r²SCAN+rVV10 relaxation in VASP, with steps from PET-MAD (24 atoms): 463 s on 16 vCPUs (AMD EPYC).", "a film's r²SCAN+rVV10 relaxation in VASP, with steps from PET-MAD, 7 runs (64 atoms): 544 to 2,153 s each on 32 vCPUs (AMD EPYC, Intel Xeon).", "relaxations with the learned potential PET-MAD, 2 runs (64 atoms): 38 to 40 s each on 8 vCPUs (AMD EPYC).", "a film's single points in VASP, in r²SCAN+rVV10, r²SCAN, PBEsol and the LDA, with Bader's charges by critic2 (64 atoms): 1,008 s on 32 vCPUs (Intel Xeon).", "a film's one-shot HSE06 single point in VASP, after one in r²SCAN+rVV10 (64 atoms): 1,502 s on 32 vCPUs (AMD EPYC).", "a crystal's single points in VASP, in r²SCAN+rVV10, r²SCAN, PBEsol and the LDA, with Bader's charges by critic2, 2 runs (6 to 12 atoms): 170 to 456 s each on 8 vCPUs (AMD EPYC, Intel Xeon).", "a crystal's one-shot HSE06 single point in VASP, after one in r²SCAN+rVV10, 3 runs (6 to 12 atoms): 287 to 627 s each on 16 vCPUs (AMD EPYC, Intel Xeon).", "a crystal's single points in VASP, in r²SCAN+rVV10, r²SCAN, PBEsol and the LDA, with Bader's charges by critic2 (6 atoms): 267 s on 16 vCPUs (AMD EPYC).", "a film's single points in VASP, in r²SCAN+rVV10, r²SCAN, PBEsol and the LDA, with Bader's charges by critic2 (24 atoms): 715 s on 16 vCPUs (Intel Xeon).", "a film's one-shot HSE06 single point in VASP, after one in r²SCAN+rVV10 (24 atoms): 902 s on 16 vCPUs (AMD EPYC).", "a molecule's r²SCAN+rVV10 relaxation in VASP, and its single points in the other functionals (2 atoms): 496 s on 16 vCPUs (AMD EPYC)."]}